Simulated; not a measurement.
{"formula": "Li2BaCl4", "space_group": "I-42d", "property": "spin–orbit splittings at the band edges", "method": {"name": "r²SCAN with spin–orbit coupling", "program": "dft", "known_error": "In our tests on 11 semiconductors with no atom heavier than tellurium, r²SCAN's split-off energies were typically 5% under the measured ones (in Carrier and Wei, arXiv:cond-mat/0403409), while its gaps are usually too narrow, and its spin splittings have had only one test against measurement (Sakano et al., arXiv:1205.3005)."}, "notes": ["The bands, and so the gap, were made self-consistent with spin–orbit coupling, with no atom moved.", "The remaining notes are on the crystal's structure and ground state.", "The gap of a halide in r²SCAN+rVV10 is typically 25 to 35% too narrow, by our tests."], "structure": {"cell": {"a": 9.557, "c": 7.676}, "sites": [["Li", "8d", 0.4378, 0.25, 0.125], ["Ba", "4a", 0, 0, 0], ["Cl", "16e", 0.0422, 0.6929, 0.9036]], "relaxed_in": "r²SCAN+rVV10", "starting_structure": "a calculated one from the Alexandria database"}, "values": {"r²SCAN_gap_without_the_coupling_eV": 6.29, "r²SCAN_gap_with_the_coupling_eV": 6.27, "valence_top_at": "Γ", "conduction_bottom_at": "Γ", "valence_split_off_energy_eV": 0.12, "valence_spin_splitting_meV": 0, "valence_spin_splitting_coefficient_α_eV_Å": "under 0.05", "conduction_spin_splitting_meV": 0, "conduction_spin_splitting_coefficient_α_eV_Å": "under 0.05"}, "ground_state": {"method": "r²SCAN+rVV10", "program": "dft", "energy_above_hull_meV_per_atom": 66, "magnetic_order": "none"}, "notes_on_the_results": {"notes": ["Without the coupling, the valence edge at Γ has three levels within 97 meV. With it, the second pair of levels there lies 73 meV lower than the first, and the third 173 meV lower. That fits one threefold level which the crystal field has split, with a split-off energy of 118 meV, though the levels' orbitals weren't examined.", "Without the coupling, the conduction edge isn't a threefold level that lies clear of the other bands, so it gets no split-off energy.", "Spins at the valence edge: the band's two branches lie within 1 meV of each other. Near Γ they have no splitting that is linear in k, or one with a coefficient under 0.05 eV Å. The fit gives about 0.019, which is too small to be resolved here.", "Spins at the conduction edge: the band's two branches lie within 1 meV of each other. Near Γ they have no splitting that is linear in k, or one with a coefficient under 0.05 eV Å."]}, "run_times": {"this_property": ["r²SCAN single point, 2 runs (14 atoms): 9 s (3×3×3 k-mesh) and 9 s (5×5×5 k-mesh) on 4 vCPUs.", "r²SCAN single point with band energies, 2 runs (14 atoms, 3×3×3 k-mesh): 6 s (bands at 3 k-points) and 34 s (bands at 36 k-points) on 4 vCPUs.", "r²SCAN+SOC single point with band energies (14 atoms, 3×3×3 k-mesh, with a search for the band edges over many further k-points): 38 s on 16 vCPUs (Intel Xeon).", "Together these used 14 vCPU-minutes."]}}